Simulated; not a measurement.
{"formula": "Rb3GeSe3", "space_group": "C2/m", "property": "band gap", "method": {"name": "HSE06, without phonons or spin–orbit coupling, but for the values that name the coupling", "program": "dft", "known_error": "In our tests on 150 semiconductors to which it gave 1 to 4 eV, HSE06 missed the measured gap by 0.3 eV on average, and was up to about 1 eV too narrow in ionic ones."}, "notes": ["HSE06's band edges were sought on its k-mesh, at points where the ground state's bands lie at or near their edges, and where its own levels pointed to a narrower gap. So a place that symmetry doesn't fix is usually taken from those bands, and is only rough.", "Coordinates of k are in the reciprocal axes of the conventional cell."], "values": {"band_gap_eV": 2.72, "gap_type": "indirect", "valence_top_at": "near k = (0.31, 1, −0.09)", "conduction_bottom_at": "near k = (0.35, 0, 0.33)", "least_direct_gap_eV": 2.8, "least_direct_gap_at": "near k = (0.37, 0, 0.27)", "band_gap_with_spin_orbit_eV": 2.7}, "structure": {"cell": {"a": 9.294, "b": 13.208, "c": 8.609, "beta": 115.82}, "sites": [["Rb", "4e", 0.25, 0.25, 0], ["Rb", "4h", 0, 0.1645, 0.5], ["Rb", "4i", 0.2837, 0, 0.3185], ["Ge", "4i", 0.3863, 0, 0.8517], ["Se", "4i", 0.1372, 0, 0.8674], ["Se", "8j", 0.0959, 0.3534, 0.2972]], "relaxed_in": "r²SCAN+rVV10", "starting_structure": "a calculated one, made by putting other elements into a structure from the Materials Project or the Crystallography Open Database and relaxing it with the learned potential PET-OMat"}, "ground_state": {"method": "r²SCAN+rVV10", "program": "dft", "energy_above_hull_meV_per_atom": 0, "band_gap_eV": 2.19, "magnetic_order": "none"}, "notes_on_the_results": {"notes": ["At their nearest, the two edges' k-points lie 0.24 Å⁻¹ apart.", "The gap with spin–orbit coupling is HSE06's, less the 0.02 eV that the coupling takes from the gap in r²SCAN on this structure."]}, "run_times": {"this_property": ["HSE06 single point with band energies (14 atoms, 3×3×3 k-mesh, bands at 8 k-points): 47 s on 16 vCPUs (Intel Xeon).", "r²SCAN single point (14 atoms, 3×3×3 k-mesh): 19 s on 4 vCPUs (Intel Xeon).", "r²SCAN single point (14 atoms, 84 k-points): 11 s on 16 vCPUs (Intel Xeon).", "r²SCAN single point with band energies, 2 runs (14 atoms, 3×3×3 k-mesh): 13 s (bands at 43 k-points) and 21 s (bands at 77 k-points) on 16 vCPUs (Intel Xeon).", "r²SCAN single point with band energies (14 atoms, 3×3×3 k-mesh, bands at 20 k-points): 27 s on 4 vCPUs (Intel Xeon).", "r²SCAN+SOC single point with band energies (14 atoms, 3×3×3 k-mesh, with a search for the band edges over many further k-points): 27 s on 16 vCPUs (Intel Xeon).", "Together these used 35 vCPU-minutes.", "Of these, the runs added for a study of the band edges with spin–orbit coupling (methods run: r²SCAN, r²SCAN+SOC) used 22 vCPU-minutes.", "A calculation may also rest on runs that weren't added for it."]}}